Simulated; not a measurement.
{"formula": "RaSrBiI", "space_group": "R3m", "property": "Bader charges", "method": {"name": "r²SCAN+rVV10, with Bader's analysis of the density", "program": "our DFT code", "known_error": "In our tests on over 100 crystals, our DFT code's and VASP's mean charges of an element differed by 0.01 e in the median, and by about 0.3 e at most, in perchlorates, where our DFT code's match a calculation with all the electrons."}, "notes": ["A Bader charge is not an oxidation state: in a salt it's usually smaller, and in an alloy it also counts how the atoms share the space.", "Our own script averages the atoms' charges, and gives any maximum of the density on a bond between two like atoms of a non-metal or metalloid to those atoms.", "The values leave out spin–orbit coupling.", "The remaining notes are on the crystal's structure and ground state.", "Nearly all the compounds of Ra from which the hull is built are copies of like elements' compounds, so a missing competing phase is likelier than usual.", "Without spin–orbit coupling, the gap in r²SCAN+rVV10 of a compound of Pb, Bi or Po can be far wider than the real one, as it is in PbTe and Bi₂Te₃.", "With spin–orbit coupling a gap in r²SCAN+rVV10 is usually too narrow, so it needn't be nearer the real one than the gap without."], "values": {"mean_charges_e": {"Ra": 1.35, "Sr": 1.44, "Bi": -1.91, "I": -0.88}, "mean_basin_volumes_Å3": {"Ra": 36.4, "Sr": 23.0, "Bi": 62.5, "I": 58.7}}, "structure": {"cell": {"a": 5.068, "c": 24.359}, "sites": [["Ra", "3a", 0, 0, 0], ["Sr", "3a", 0, 0, 0.4794], ["Bi", "3a", 0, 0, 0.7473], ["I", "3a", 0, 0, 0.2341]], "relaxed_in": "r²SCAN+rVV10", "starting_structure": "a guess, made by putting other elements into another crystal's structure, with its cell estimated from like compounds, by learned potentials and a fit to DFT's volumes"}, "ground_state": {"method": "r²SCAN+rVV10", "program": "our DFT code", "energy_above_hull_meV_per_atom": 27, "magnetic_order": "none"}, "run_times": {"this_property": ["Our DFT code, r²SCAN+rVV10 single point with Bader charges (4 atoms, 242 k-points): 38 s on 4 vCPUs (Intel Xeon)."]}}